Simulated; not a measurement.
{"formula": "FeSiO3", "space_group": "Pbca", "property": "the elastic constants, and the bulk, shear and Young's moduli", "method": {"name": "small strains, starting from the crystal as relaxed in r²SCAN+D4", "program": "our DFT code", "run_in": "r²SCAN+D4", "as_run": ["Our DFT code strained the relaxed crystal, in r²SCAN+D4."], "by_quantity": ["bulk modulus: r²SCAN+D4, Hill's mean"], "in_general": "The cell is strained slightly along each independent direction, its atoms are relaxed, and the elastic constants are read from the stresses, in the ground state's own method and magnetic order. The moduli are Hill's means for a dense polycrystal at 0 K. They say how a perfect crystal gives at first, and nothing of when it yields or breaks. Our DFT code, VASP or ABINIT gives the forces and stresses, and our own scripts fit the constants to them. Outside our DFT code they also relax the atoms, and they correct VASP's stress for its cutoff."}, "notes": ["Our DFT code strained the relaxed crystal, in r²SCAN+D4."], "values": {"bulk_modulus_in_GPa": 96, "shear_modulus_in_GPa": 54, "Young's_modulus_in_GPa": 137}, "structure": {"cell": {"a": 5.213, "b": 18.491, "c": 8.967}, "sites": [["Fe", "8c", 0.1314, 0.125, 0.1585], ["Fe", "8c", 0.1246, 0.1225, 0.5066], ["Si", "8c", 0.0511, 0.7242, 0.6598], ["Si", "8c", 0.2119, 0.0265, 0.8337], ["O", "8c", 0.0405, 0.6887, 0.1591], ["O", "8c", 0.0558, 0.685, 0.4998], ["O", "8c", 0.0853, 0.5525, 0.7014], ["O", "8c", 0.1794, 0.1944, 0.7334], ["O", "8c", 0.1912, 0.5651, 0.9834], ["O", "8c", 0.2135, 0.5614, 0.3317]], "relaxed_in": "r²SCAN+D4", "starting_structure": "a measured one from the Crystallography Open Database"}, "notes_on_the_results": {"notes": ["Elastic constants in GPa (atoms relaxed under strains of about 1%, x along a and y in the plane of a and b): C₁₁ = 159, C₁₂ = 67.9, C₁₃ = 39.7, C₂₂ = 204, C₂₃ = 94.2, C₃₃ = 136, C₄₄ = 56.6, C₅₅ = 63.3, C₆₆ = 59.5.", "A polycrystal, by Hill's mean: bulk modulus 96.2 GPa, shear modulus 54.1 GPa, Young's modulus 137 GPa, Poisson's ratio 0.26.", "A scan of these strained cells with the program dftd4 found no sharp step in D4."]}, "run_times": {"this_calculation": ["Our DFT code, r²SCAN+D4 relaxation in a fixed cell for the elastic constants, 7 runs (80 atoms, 64 k-points, spin-polarised): from 9.1 min (4 steps) to 26 min (7 steps) on 16 vCPUs, summing to 1.7 h.", "Our DFT code, r²SCAN+D4 single point for the elastic constants (80 atoms, 64 k-points, spin-polarised): 4.4 min on 16 vCPUs (Intel Xeon).", "dftd4, D4 dispersion coefficients under strain (80 atoms): 3 s on 4 vCPUs (Intel Xeon).", "Together these used 29 vCPU-hours."]}}